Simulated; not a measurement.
{"series": "added S (3/4 for each (1×1) cell), on bare close-packed faces of the class: metal", "what_changes": "the material, and with it the slab's cell and thickness", "about": "These values are gathered from the members' own records, and the series may have further members that aren't given here. A pair of members is compared in the methods that have both. The methods disagree on it if two put it in opposite orders, each by more than any stated margin, and it's otherwise too close to tell if one is within that margin. Signs are counted likewise. A percentage is null where the mean size is within the margin. Agreement between methods doesn't show that they're right.", "quantities": [{"quantity": "the mean energy of 1/2 S₂(g) → S(surface), in eV", "methods_and_checks": [{"for": ["bare Ag(111), at 10.4 per nm²", "bare Al(111), at 10.9 per nm²", "bare Cu(111), at 13.7 per nm²", "bare Ir(111), at 11.8 per nm²", "bare Pd(111), at 11.4 per nm²", "bare Rh(111), at 12.1 per nm²", "bare Ru(0001), at 11.9 per nm²"], "about": "r²SCAN+rVV10, on the lowest structures that a search on learned potentials and DFT's relaxations found. A mean or a change counts from the starting surface. RPBE and rev-vdW-DF2 are single points on the r²SCAN+rVV10 structures and lattice, and of those only rev-vdW-DF2 has dispersion. The cell keeps the untreated lattice, so a modified layer can be strained. Energies have no zero-point, thermal or spin–orbit terms, and none is a barrier. Against measurements, r²SCAN+rVV10 overbound atoms on metals by a mean 12% of their bonds (28% for halogens), where RPBE erred by 5%, and its shifts of levels were off by 38%. Both missed our marks."}, {"for": ["bare Ni(111), at 14.4 per nm²"], "about": "r²SCAN+rVV10, on the lowest structures that a search on learned potentials and DFT's relaxations found. A mean or a change counts from the starting surface. The cell keeps the untreated lattice, so a modified layer can be strained. Energies have no zero-point, thermal or spin–orbit terms, and none is a barrier. Against measurements, r²SCAN+rVV10 overbound atoms on metals by a mean 12% of their bonds (28% for halogens), where RPBE erred by 5%, and its shifts of levels were off by 38%. Both missed our marks."}], "members": [{"member": "bare Ag(111), at 10.4 per nm²", "note": "Back bonds broken in the cell: 45. Added atoms that lie beneath a neighbour: 5. Atoms other than H, N, O, S and halogens that lie over 1.2 Å from the starting places that they best match: 11 Ag (up to 5.4 Å; 4 lifted by over 1.5 Å, and at most 5.2). With so many moved, another matching of the atoms could give far fewer broken and new bonds. New bonds among the surface's own atoms: 5 Ag–Ag.", "r²SCAN+rVV10": -1.22, "RPBE": -0.69, "rev-vdW-DF2": -1.07}, {"member": "bare Al(111), at 10.9 per nm²", "note": "Back bonds broken in the cell: 45. Added atoms that lie beneath a neighbour: 2. Atoms other than H, N, O, S and halogens that lie over 1.2 Å from the starting places that they best match: 7 Al (up to 3.5 Å; 7 lifted by over 1.5 Å, and at most 2.5).", "r²SCAN+rVV10": -2.58, "RPBE": -2.06, "rev-vdW-DF2": -2.55}, {"member": "bare Cu(111), at 13.7 per nm²", "note": "Back bonds broken in the cell: 44. Added atoms that lie beneath a neighbour: 7. Atoms other than H, N, O, S and halogens that lie over 1.2 Å from the starting places that they best match: 9 Cu (up to 4.6 Å; 6 lifted by over 1.5 Å, and at most 3.3). With so many moved, another matching of the atoms could give far fewer broken and new bonds. New bonds among the surface's own atoms: 4 Cu–Cu.", "r²SCAN+rVV10": -1.64, "RPBE": -1.02, "rev-vdW-DF2": -1.49}, {"member": "bare Ir(111), at 11.8 per nm²", "note": "Back bonds broken in the cell: 15. Added atoms that lie beneath a neighbour: 2. Atoms other than H, N, O, S and halogens that lie over 1.2 Å from the starting places that they best match: 4 Ir (up to 1.6 Å; 2 lifted by over 1.5 Å, and at most 1.5).", "r²SCAN+rVV10": -1.91, "RPBE": -1.22, "rev-vdW-DF2": -1.78}, {"member": "bare Ni(111), at 14.4 per nm²", "note": "Back bonds broken in the cell: 34. Added atoms that lie beneath a neighbour: 4. Atoms other than H, N, O, S and halogens that lie over 1.2 Å from the starting places that they best match: 6 Ni (up to 2.8 Å; 4 lifted by over 1.5 Å, and at most 2.3). New bonds among the surface's own atoms: 7 Ni–Ni. Its own record lists a doubt.", "r²SCAN+rVV10": -2.02, "RPBE": -1.42, "rev-vdW-DF2": -2.01}, {"member": "bare Pd(111), at 11.4 per nm²", "note": "Back bonds broken in the cell: 30. Added atoms that lie beneath a neighbour: 4. Atoms other than H, N, O, S and halogens that lie over 1.2 Å from the starting places that they best match: 10 Pd (up to 2.2 Å; 6 lifted by over 1.5 Å, and at most 2.2). With so many moved, another matching of the atoms could give far fewer broken and new bonds. New bonds among the surface's own atoms: 7 Pd–Pd. Its own record lists a doubt.", "r²SCAN+rVV10": -1.92, "RPBE": -1.31, "rev-vdW-DF2": -1.84}, {"member": "bare Rh(111), at 12.1 per nm²", "note": "Back bonds broken in the cell: 9. Added atoms that lie beneath a neighbour: 2. Atoms other than H, N, O, S and halogens that lie over 1.2 Å from the starting places that they best match: 3 Rh (up to 1.7 Å; 1 lifted by over 1.5 Å, and at most 1.7). Its own record lists a doubt.", "r²SCAN+rVV10": -2.25, "RPBE": -1.53, "rev-vdW-DF2": -2.1}, {"member": "bare Ru(0001), at 11.9 per nm²", "note": "Back bonds broken in the cell: 9. Added atoms that lie beneath a neighbour: 2. Atoms other than H, N, O, S and halogens that lie over 1.2 Å from the starting places that they best match: 2 Ru (up to 1.6 Å; 2 lifted by over 1.5 Å, and at most 1.5).", "r²SCAN+rVV10": -2.46, "RPBE": -1.74, "rev-vdW-DF2": -2.32}], "agreement": {"margin": 0.03, "all methods": {"on_each_member's_sign": {"agree": 8, "disagree": 0}, "on_each_pair's_order": {"agree": 27, "disagree": 0, "too_close_to_tell": 1}}, "RPBE against r²SCAN+rVV10": {"on_each_member's_sign": {"agree": 8, "disagree": 0}, "on_each_pair's_order": {"agree": 27, "disagree": 0, "too_close_to_tell": 1}, "mean_difference": 0.626, "mean_absolute_difference_as_percent_of_the_mean_size": 31.3, "mean_absolute_difference_in_changes_between_members_as_percent_of_their_mean_size": 17.8}, "rev-vdW-DF2 against r²SCAN+rVV10": {"on_each_member's_sign": {"agree": 8, "disagree": 0}, "on_each_pair's_order": {"agree": 27, "disagree": 0, "too_close_to_tell": 1}, "mean_difference": 0.105, "mean_absolute_difference_as_percent_of_the_mean_size": 5.3, "mean_absolute_difference_in_changes_between_members_as_percent_of_their_mean_size": 12.2}}}, {"quantity": "the change of the work function, in eV", "methods_and_checks": [{"for": ["bare Ag(111), at 10.4 per nm²", "bare Al(111), at 10.9 per nm²", "bare Cu(111), at 13.7 per nm²", "bare Ir(111), at 11.8 per nm²", "bare Pd(111), at 11.4 per nm²", "bare Rh(111), at 12.1 per nm²", "bare Ru(0001), at 11.9 per nm²"], "about": "r²SCAN+rVV10, on the lowest structures that a search on learned potentials and DFT's relaxations found. A mean or a change counts from the starting surface. RPBE and rev-vdW-DF2 are single points on the r²SCAN+rVV10 structures and lattice, and of those only rev-vdW-DF2 has dispersion. The cell keeps the untreated lattice, so a modified layer can be strained. Energies have no zero-point, thermal or spin–orbit terms, and none is a barrier. Against measurements, r²SCAN+rVV10 overbound atoms on metals by a mean 12% of their bonds (28% for halogens), where RPBE erred by 5%, and its shifts of levels were off by 38%. Both missed our marks. A rebuilt layer's shift of levels depends on the structure that its search ended in, which all the methods share. In 76 such layers a second search moved it by a mean 22% (0.24 eV) in r²SCAN+rVV10, and by up to 2 eV, with a change of sign. It moved 78 plain overlayers' shifts by a mean 4%, and seven of those by 0.05 to 0.5 eV."}, {"for": ["bare Ni(111), at 14.4 per nm²"], "about": "r²SCAN+rVV10, on the lowest structures that a search on learned potentials and DFT's relaxations found. A mean or a change counts from the starting surface. The cell keeps the untreated lattice, so a modified layer can be strained. Energies have no zero-point, thermal or spin–orbit terms, and none is a barrier. Against measurements, r²SCAN+rVV10 overbound atoms on metals by a mean 12% of their bonds (28% for halogens), where RPBE erred by 5%, and its shifts of levels were off by 38%. Both missed our marks. A rebuilt layer's shift of levels depends on the structure that its search ended in, which all the methods share. In 76 such layers a second search moved it by a mean 22% (0.24 eV) in r²SCAN+rVV10, and by up to 2 eV, with a change of sign. It moved 78 plain overlayers' shifts by a mean 4%, and seven of those by 0.05 to 0.5 eV."}], "members": [{"member": "bare Ag(111), at 10.4 per nm²", "r²SCAN+rVV10": 0.73, "RPBE": 0.68, "rev-vdW-DF2": 0.55}, {"member": "bare Al(111), at 10.9 per nm²", "r²SCAN+rVV10": 0.36, "RPBE": 0.37, "rev-vdW-DF2": 0.44}, {"member": "bare Cu(111), at 13.7 per nm²", "r²SCAN+rVV10": 0.23, "RPBE": 0.22, "rev-vdW-DF2": 0.19}, {"member": "bare Ir(111), at 11.8 per nm²", "r²SCAN+rVV10": -0.68, "RPBE": -0.67, "rev-vdW-DF2": -0.79}, {"member": "bare Ni(111), at 14.4 per nm²", "note": "Its own record lists a doubt.", "r²SCAN+rVV10": 0.26, "RPBE": 0.01, "rev-vdW-DF2": -0.09}, {"member": "bare Pd(111), at 11.4 per nm²", "note": "Its own record lists a doubt.", "r²SCAN+rVV10": 0.04, "RPBE": -0.02, "rev-vdW-DF2": -0.16}, {"member": "bare Rh(111), at 12.1 per nm²", "note": "Its own record lists a doubt.", "r²SCAN+rVV10": -0.22, "RPBE": -0.25, "rev-vdW-DF2": -0.41}, {"member": "bare Ru(0001), at 11.9 per nm²", "r²SCAN+rVV10": 0.15, "RPBE": 0.15, "rev-vdW-DF2": 0.0}], "agreement": {"margin": 0.03, "RPBE against r²SCAN+rVV10": {"on_each_member's_sign": {"agree": 6, "disagree": 0, "too_close_to_tell": 2}, "on_each_pair's_order": {"agree": 25, "disagree": 1, "too_close_to_tell": 2}, "mean_difference": -0.0475, "mean_absolute_difference_as_percent_of_the_mean_size": 15.7, "mean_absolute_difference_in_changes_between_members_as_percent_of_their_mean_size": 17.3}, "rev-vdW-DF2 against r²SCAN+rVV10": {"on_each_member's_sign": {"agree": 5, "disagree": 2, "too_close_to_tell": 1}, "on_each_pair's_order": {"agree": 26, "disagree": 1, "too_close_to_tell": 1}, "mean_difference": -0.142, "mean_absolute_difference_as_percent_of_the_mean_size": 48.7, "mean_absolute_difference_in_changes_between_members_as_percent_of_their_mean_size": 30.2}}}]}